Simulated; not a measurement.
{"film": "amorphous In–Ga–Zn oxide (In:Ga:Zn = 2:3:1)", "defect": "two H in an oxygen vacancy", "method": "Plane-wave PAW DFT in VASP 6.6.1, with the potentials In_d, Ga_d_GW, Zn, O and H, at 450 eV, in a periodic amorphous cell of about 72 metal atoms, made self-consistent at the one k-point (¼, ¼, ¼). Each run begins with a rough one in PBEsol, which in a charged cell gives a BRMIX warning, as it starts from neutral atoms. Every run is a single point at a structure that r²SCAN relaxed in our DFT code, in a cell that a learned potential had quenched. A defect's structure is a minimum from a search about one site. It needn't be the lowest there, nor its charge the stable one. The cell has one defect for about 100 O, and a uniform background cancels any charge. Its O are matched to the perfect film's by the least movement, which also names any vacant site, and a distance from the defect is from the nearest of that site and its H. r²SCAN and LAK are meta-GGAs, and HSE06 is a screened hybrid. A shift is a core electron's binding energy, as XPS sees it, less its element's mean in the perfect cell. An initial-state shift has no hole, and is that of the depth of r²SCAN's 1s level, for the metals too. A shift with the hole comes from the cost in total energy of taking an electron from one atom's O 1s, In 3d, Ga 2p or Zn 2p shell and out of the cell, while the valence electrons relax, without spin, and the atoms and the other core electrons are held. That cost less the 1s level's depth is set against its mean over eight O, or two atoms of that metal, drawn at random from the perfect cell, and the difference is added to the initial-state shift. A defect's cell is aligned with the perfect one on the levels of the half of the atoms that lie furthest from the defect. The atoms described are any hydroxyl's O, the nearest metal to any H on metal and, where electrons are trapped, the nearby metal or pair of metals whose spheres gain most s electrons in r²SCAN. Beside an H, those must also match the metals that hold the electrons in our DFT code. If that leaves no O or no metal, the most changed one is added, which is that within 4 Å whose 1s level the defect moves most, up or down. In, Ga and Zn count as bonded to O within 2.65, 2.35 and 2.5 Å, and to H within 2.45, 2.2 and 2.25, and H to O within 1.3.", "film's_making": "The film is modelled by 8 cubic, periodic and stoichiometric cells of 174 atoms, with no surface and no hydrogen of their own. A learned potential cooled each from a melt, at 10 K/ps from 1,900 to 700 K, at no pressure. r²SCAN relaxed the cells to zero pressure, though a cube keeps a shear stress of about 1 GPa, and aged them: it put a vacancy (neutral, and +2) or a proton at each O, or a hydride beside each metal atom, relaxed, undid that and relaxed again, and kept any form that was over 0.04 eV lower with no O–O or metal–metal bond. A wider search can still find lower ones. A sputtered or ALD film isn't made so, and its structure may differ.", "known_errors": "An initial-state shift can have the wrong sign beside a defect: in our first 450 or so defects, r²SCAN's hole added 0.4 to 1.0 eV at a hydroxyl, and took 0.3 to 1.0 eV from a metal with trapped electrons, 0.2 ± 0.1 from a hydride's metal and 0.1 ± 0.2 from an O beside a vacancy. Beside a charged defect that was alone, with no free carriers, the shifts would be roughly 0.2 eV higher for each positive charge and lower for each negative one, which can be 100% of them, and that isn't added. The few drawn atoms leave the zero of the shifts with a hole unsure by about 0.04 eV, or 8% of a shift of 0.5 eV. In five defects' cells, a cutoff of 600 eV or four k-points moved r²SCAN's shifts by at most 0.01 eV, or 2% of their mean size. Between gases, such shifts were within about 5% of those of PySCF with all electrons, though each metal had only two or three gases. No larger cell was tried, and no second code has repeated a film.", "lab_check": "Against hydroxyls' measured O 1s shifts in eight crystalline hydroxides and oxyhydroxides, r²SCAN's were 14% (0.16 eV) off on average, mostly too small, which passes our bar of 25%. LAK's and HSE06's were 12% off. In amorphous InGaZnO₄, ZnGa₂O₄ and ZnAl₂O₄, seven separations of O 1s from a metal's line, less the same in that metal's own oxide, were 92% (0.23 eV) off in r²SCAN, which misses that bar, though the sources themselves scatter by 0.1 to 0.3 eV. The shifts of metal–metal bonds in GaSe and InSe had the right sign and were 33% too small, but are too few for a test. No shift at a vacancy or a hydride was checked.", "series": "XPS shifts: pairs of H in oxygen vacancies in amorphous In–Ga–Zn oxide (In:Ga:Zn = 2:3:1)", "cell": {"name": "cell 2, site 93", "atoms_with_no_defect": "In24 Ga36 Zn12 O102", "side_Å": 12.98, "film's_density_g/cm³": 5.81}, "charge": "0", "hydrogen_is": "two H on metals", "metals_about_the_vacant_site_in_the_perfect_film": "InGa2", "atoms_within_4_Å_of_the_defect_or_described_below,_by_their_numbers_in_this_cell,_xyz_in_Å": "the vacant site: 1.24 1.37 -0.90; H 173: 0.00 0.00 0.00; H 174: 1.55 1.85 -0.62; Ga 47: 0.95 1.03 0.84; Zn 66: -0.16 -1.61 -0.54; In 9: 0.81 3.26 -1.58; O 90: 1.02 1.80 -3.17; O 110: -1.33 0.11 -2.12; Ga 49: 0.33 0.10 -2.87; O 93: 2.26 2.13 1.79; O 86: -0.56 2.28 1.04; O 158: 2.42 -0.32 0.98; O 120: -2.26 -0.64 1.22; O 141: 0.32 0.38 2.67; O 130: 1.10 -1.36 -2.09; O 76: 0.57 -2.47 1.09; O 164: 1.07 4.59 0.13; O 98: 4.48 1.37 -0.48; O 138: 2.96 3.99 -2.19; Ga 36: 0.53 -1.47 2.57; Zn 61: 4.35 3.12 -1.03; Ga 26: 3.85 0.88 1.22; Zn 60: 2.43 4.00 1.49; In 18: -1.70 1.24 2.44; O 118: -1.28 3.21 -1.76; O 89: -1.69 -2.75 -0.92; Ga 40: -2.26 1.66 -1.89; In 17: 2.83 2.64 -3.87; O 123: 4.27 4.08 0.65; Ga 27: -3.73 -0.07 0.24; O 171: 3.98 -1.17 -1.38; O 94: -3.47 1.59 -0.49; In 5: -0.87 4.32 1.19; Ga 38: -2.45 -2.10 2.32; Ga 53: 3.56 -1.73 0.40", "atoms": [{"line": "O 1s of atom 141", "is": "the most changed O within 4 Å", "neighbours_(and_how_many_O_each_metal_has)": "Ga at 1.86 Å (4 O), Ga at 2.04 Å (4 O), Zn at 2.13 Å (4 O), In at 2.20 Å (6 O)", "from_the_defect_Å": 2.71, "in_the_perfect_film": "Ga at 1.82 Å (4 O), Ga at 1.92 Å (5 O), In at 2.14 Å (6 O)", "moved_from_there_Å": 0.22, "initial-state_shift_in_r²SCAN_eV": 0.09, "of_which_the_change_from_the_perfect_film_eV": 0.25, "shift_with_the_hole_eV": {"r²SCAN": 0.07, "LAK": 0.05, "HSE06": 0.06}}, {"line": "Ga 2p of atom 47", "is": "the nearest metal to an H on metal", "neighbours": "O at 1.96, 1.97, 2.00 and 2.04 Å; H at 1.63 and 1.78 Å; nearest metal Ga at 2.93 Å", "from_the_defect_Å": 1.63, "in_the_perfect_film": "O at 1.85, 1.90, 1.92, 1.96 and 2.02 Å; nearest metal Ga at 2.90 Å", "moved_from_there_Å": 0.15, "initial-state_shift_in_r²SCAN_eV": -0.28, "of_which_the_change_from_the_perfect_film_eV": 0.19, "shift_with_the_hole_eV": {"r²SCAN": -0.57, "LAK": -0.59, "HSE06": -0.6}}], "other_atoms_within_4_Å": {"columns": "the atom (and its neighbours), its distance from the defect in Å, its initial-state shift in r²SCAN, and the change in that from the perfect film, in eV", "rows": ["Zn 66 (3 O and 1 H, was 4 O) 1.70 -0.41 -0.11", "In 9 (5 O and 1 H, was 6 O) 1.85 0.30 0.27", "O 90 (In2Ga, was In3Ga) 2.32 0.12 0.06", "O 110 (Ga2, was Ga2Zn) 2.51 -0.57 -0.01", "Ga 49 (4 O, was 5 O) 2.52 -0.29 0.16", "O 93 (Ga2Zn2) 2.54 -0.14 -0.23", "O 86 (In2Ga) 2.57 -0.65 0.03", "O 158 (Ga3) 2.63 -0.71 0.02", "O 120 (InGa2) 2.65 0.10 -0.04", "O 130 (Ga2Zn) 2.72 -0.32 0.23", "O 76 (InGaZn) 2.76 -0.39 -0.12", "O 164 (In3Zn) 2.88 0.44 -0.12", "O 98 (Ga2Zn) 2.98 -0.38 -0.03", "O 138 (In2GaZn) 3.00 0.44 -0.10", "Ga 36 (4 O) 3.00 0.07 0.16", "Zn 61 (4 O) 3.10 -0.12 -0.03", "Ga 26 (5 O) 3.11 -0.41 -0.07", "Zn 60 (4 O) 3.14 0.16 -0.12", "In 18 (6 O) 3.22 0.00 0.04", "O 118 (In2Ga) 3.24 0.02 0.02", "O 89 (InGaZn) 3.35 -0.59 -0.03", "Ga 40 (4 O) 3.38 -0.28 -0.04", "In 17 (6 O) 3.57 -0.06 0.00", "O 123 (InGaZn2) 3.74 0.21 0.01", "Ga 27 (4 O) 3.74 0.19 0.00", "O 171 (Ga3) 3.76 -0.89 -0.05", "O 94 (Ga2Zn) 3.85 -0.15 -0.02", "In 5 (5 O) 3.90 0.16 -0.04", "Ga 38 (4 O) 3.97 0.23 -0.02", "Ga 53 (5 O) 3.97 -0.36 -0.04"]}, "initial-state_shifts_in_r²SCAN_of_the_cell's_101_O": {"mean_change_from_the_perfect_film_of_the_17_within_4_Å_eV": -0.01, "greatest_eV": {"here": 1.03, "at_the_same_sites_in_the_perfect_film": 1.0}, "number_over_+0.8_eV": {"here": 1, "at_the_same_sites_in_the_perfect_film": 1}}, "mean_seconds_for_one_hole_on_16_vCPUs,_with_the_last_two_starting_from_r²SCAN's_orbitals": {"the start in PBEsol": 296, "r²SCAN": 422, "LAK": 556, "HSE06": 3004}, "run_times": ["r²SCAN ground state, with core levels and field gradients, in VASP, 2 runs (174 to 175 atoms): 643 to 697 s each on 16 vCPUs (AMD EPYC).", "single points with a core hole in r²SCAN, then LAK, then HSE06, in VASP, 2 runs (175 atoms): 3,289 to 5,271 s each on 16 vCPUs (AMD EPYC, Intel Xeon).", "LAK ground state, with core levels and field gradients, in VASP (175 atoms): 751 s on 16 vCPUs (Intel Xeon).", "HSE06 ground state, with core levels and field gradients, in VASP (175 atoms): 4,027 s on 16 vCPUs (Intel Xeon)."]}